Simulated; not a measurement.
{"formula": "Cs2TlFeF6", "space_group": "Fm-3m", "property": "dielectric response", "method": {"name": "r²SCAN+U (U = 2.5 eV on Fe) finite displacements for the vibrations and the Born charges, by forces and Berry phases, and HSE06 perturbation theory for the electronic permittivity, at 0 K, in its magnetic order and averaged over that order's domains", "program": "dft", "known_error": "In our tests of this method on magnetic insulators in which HSE06 gave a value, most of them with a U, the electronic permittivity was typically 5% from the measured one (12 crystals, whose mean errors reached 10%), and the static one typically 7% (15, many measured at room temperature, whose mean errors reached 21%)."}, "notes": ["Perturbation theory here doesn't take r²SCAN with spin, so the electronic permittivity is HSE06's, on the same structure.", "The indices and the reflectance, at normal incidence, hold well below the gap and above the vibrations, and the polarisability is by Clausius and Mossotti's relation.", "Tensors have x along a and y in the plane of a and b, and a Born tensor is that of the atom at its site's listed position, with a row for each direction of the field.", "The listed frequencies are harmonic, at Γ and transverse, with each degenerate set given once. Stability away from Γ wasn't calculated.", "The values leave out spin–orbit coupling.", "The remaining notes are on the crystal's structure and ground state.", "In our tests on five chlorides and bromides, the gap in r²SCAN with a U was up to 1.5 eV too narrow. We have tested no fluoride, whose gap may be several eV too narrow.", "r²SCAN+U can choose the wrong magnetic order, or give one to a crystal that really has none."], "structure": {"cell": {"a": 9.226}, "sites": [["Cs", "8c", 0.25, 0.25, 0.25], ["Tl", "4a", 0, 0, 0], ["Fe", "4b", 0.5, 0.5, 0.5], ["F", "24e", 0.2889, 0, 0]], "relaxed_in": "r²SCAN+U (U = 2.5 eV on Fe)", "starting_structure": "a calculated one from the Materials Project"}, "values": {"static_permittivity": 12.1, "electronic_permittivity": 2.62, "ionic_permittivity": 9.48, "refractive_index": 1.62, "principal_refractive_indices": [1.618, 1.618, 1.618], "birefringence": 0.0, "reflectance_below_the_gap": 0.056, "electronic_polarisability_Å3_per_formula_unit": 16.4, "static_permittivity_tensor": [[12.1, 0, 0], [0, 12.1, 0], [0, 0, 12.1]], "electronic_permittivity_tensor": [[2.62, 0, 0], [0, 2.62, 0], [0, 0, 2.62]], "born_charges_e": [{"site": "Cs", "mean": 1.34}, {"site": "Tl", "mean": 1.82}, {"site": "Fe", "mean": 3.67}, {"site": "F", "mean": -1.36, "tensor": [[-2.34, 0, 0], [0, -0.87, 0], [0, 0, -0.87]]}], "infrared_active_frequencies_cm-1": [61, 83, 250, 422], "permittivity_that_each_adds": [0.99, 7.25, 0.15, 1.09], "other_optical_frequencies_cm-1": [32, 58, 135, 225, 361, 511], "highest_polar_longitudinal_frequency_cm-1": 510}, "ground_state": {"method": "r²SCAN+U", "program": "dft", "energy_above_hull_meV_per_atom": 0, "magnetic_order": "antiferromagnetic"}, "notes_on_the_results": {"notes": ["Of the 9.48 that the ions add to the mean permittivity, 7.25 comes from the vibration at 83 cm⁻¹ (kinetic energy 55% F, 27% Tl and 13% Fe), 1.09 from that at 422 cm⁻¹ (60% F and 40% Fe) and 0.99 from that at 61 cm⁻¹ (55% Cs and 40% Tl). The polar vibrations' mean frequency, weighted by what each adds and taken over inverse squares, is 85 cm⁻¹.", "The lowest optical vibration's kinetic energy is 100% F, and the highest one's 100% F.", "The structure's symmetry forbids piezoelectricity.", "For comparison, the crystal was relaxed again and calculated wholly in PBEsol, with a U of 3.5 eV on Fe. Its volume there is 1.4% smaller. Its gap on the k-mesh is then 2.31 eV. That gives a mean electronic permittivity of 2.99 and a static one of 15.5, with the lowest vibration at 19i cm⁻¹. That relaxation, and any run in PBEsol with phonons or Berry phases, count in this record's times, but not in its values."]}, "run_times": {"this_property": ["r²SCAN+U finite-difference Γ-point phonons with their ground state (20 atoms, 32 k-points, spin-polarised): 2.2 min on 16 vCPUs (Intel Xeon).", "r²SCAN+U single point with Berry-phase polarisation, 9 runs (20 atoms, 5×5×5 k-mesh, spin-polarised): 6 to 57 s each on 16 vCPUs, summing to 4.5 min.", "HSE06 single point (20 atoms, 16 k-points, spin-polarised): 28 s on 16 vCPUs (AMD EPYC).", "HSE06 DFPT permittivity and Born charges with their ground state (20 atoms, 16 k-points, spin-polarised): 6.1 min on 32 vCPUs (Intel Xeon).", "PBEsol+U single point, 2 runs (20 atoms, spin-polarised): 12 s (36 k-points) and 17 s (108 k-points) on 4 vCPUs (AMD EPYC).", "PBEsol+U relaxation (20 atoms, 36 k-points, spin-polarised, 5 steps): 10 s on 16 vCPUs (AMD EPYC).", "PBEsol+U single point with band energies, 2 runs (20 atoms, 108 k-points, spin-polarised): 13 s (bands at 21 k-points) and 15 s (bands at 40 k-points) on 16 vCPUs (AMD EPYC).", "PBEsol+U DFPT Γ-point phonons, permittivity and Born charges with their ground state (20 atoms, 49 k-points, further k-points of its own for the field's response, spin-polarised): 60 s on 16 vCPUs (AMD EPYC).", "Together these used 5.6 vCPU-hours."]}}